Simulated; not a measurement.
{"formula": "Pd4Al3", "space_group": "R-3", "property": "Bader charges", "method": {"name": "r²SCAN, with Bader's analysis of the density", "program": "our DFT code", "known_error": "In our tests on over 100 crystals, our DFT code's and VASP's mean charges of an element differed by 0.01 e in the median, and by about 0.3 e at most, in perchlorates, where our DFT code's match a calculation with all the electrons."}, "notes": ["Sites are numbered by element in the order of the structure's list, and are given only where an element's atoms differ by 0.05 e or more.", "A Bader charge is not an oxidation state: in a salt it's usually smaller, and in an alloy it also counts how the atoms share the space.", "Our own script averages the atoms' charges, and gives any maximum of the density on a bond between two like atoms of a non-metal or metalloid to those atoms.", "Electrons between the atoms, as in an electride, count as an atom's unless the density has a maximum there."], "structure": {"cell": {"a": 11.414, "c": 5.328}, "sites": [["Pd", "3a", 0, 0, 0], ["Pd", "3b", 0, 0, 0.5], ["Pd", "18f", 0.0495, 0.2504, 0.1769], ["Al", "18f", 0.0464, 0.2295, 0.6851]], "relaxed_in": "r²SCAN", "starting_structure": "a calculated one from the Alexandria database"}, "values": {"mean_charges_e": {"Pd": -1.36, "Al": 1.81}, "charges_of_unlike_sites_e": {"Pd1": -0.42, "Pd2": -1.48, "Pd3": -1.5}, "mean_basin_volumes_Å3": {"Pd": 20.0, "Al": 6.7}}, "ground_state": {"method": "r²SCAN", "program": "our DFT code", "energy_above_hull_meV_per_atom": 51, "magnetic_order": "none"}, "run_times": {"this_property": ["Our DFT code, r²SCAN single point with Bader charges (14 atoms, 490 k-points): 18 s on 16 vCPUs (AMD EPYC)."]}}